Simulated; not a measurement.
{"material": "amorphous SiO₂/largely crystalline HfO₂ with an oxide layer of 50% Ca and 50% La", "family": "dipole layers between amorphous silica and largely crystalline hafnia", "design": {"dopant": "Ca", "codopant": "La", "share": 50}, "added_cations_1e14_per_cm2": {"Ca": 3.63, "La": 3.63}, "method": "Learned potentials made this structure. NEP89 quenched the two films, and PET-MAD relaxed them, and then, with every mass set to 25 u, melted the middle of the stack at 5000 K, held it at 3200 K for 4.5 ps, cooled it to 1400 K in 9 ps and then to 100 K, and relaxed it. r²SCAN at 500 eV (PAW, Γ point, dipole correction) then relaxed it for up to 12 steps, towards 0.12 eV/Å. Atoms tagged 0 stayed where the potentials put them, and those tagged 2 moved as one body. The undoped stacks' and crystalline oxides' values were calculated beforehand in the DFT code, with the same PAW files. A threshold shift is the vacuum step of a blank, which is the same stack with a layer of HfO₂, less this stack's.", "check_against_measurements": "This method missed its check: for six elements, differences between mean shifts were 0.32 V off, where 0.25 was allowed and predicting no change gives 0.44. That supports a large change's direction, and not its size. The other quantities are unchecked. No measured shift was compared for Ca.", "limits": "There is no silicon channel, gate metal or fixed charge, and the layer was put at the interface by hand. The potentials have no explicit long-range electrostatics. PET-MAD's energies favour large dipoles more than r²SCAN's do, so it probably exaggerates differences between layers. The slab's free faces can set its gap. The melt's height is fixed by an assumed volume for each oxide, which the added thickness mostly repeats.", "note": "This is one small glass. Its step scatters from glass to glass by 0.6 to 1.2 V, depending on the layer, so only the mean of many is a prediction. A state's shares are as the DFT code divides it among the atoms, and another division would give other shares.", "zero_of_the_shifts": "The blank only adds HfO₂ to HfO₂, which should shift nothing, yet its vacuum step lies 0.26 ± 0.05 V from that of the stack with no layer, for an unknown cause. So the zero of these shifts is unsure by about that much, and those from the blank were mostly more negative than the measured ones.", "threshold_shift_of_all_cells_V": {"mean": -0.722, "standard_error": 0.076, "cells": 127, "mean_from_the_stack_with_no_layer": -0.454}, "r2SCAN": {"vacuum_step_hafnia_less_silica_eV": -0.251, "slab_gap_eV": 4.227, "highest_filled_state_shares": {"O": 0.95, "Si": 0.0, "Hf": 0.05, "La": 0.0, "Ca": 0.0}, "lowest_empty_state_shares": {"O": 0.58, "Si": 0.26, "Hf": 0.02, "La": 0.1, "Ca": 0.02}, "threshold_shift_V": -1.015, "largest_force_left_eV_per_angstrom": 0.103, "dopants": {"Ca": {"effective_coordination_number": 4.26, "oxygen_bond_angstrom": 2.335, "share_of_its_oxygens_on_Si": 0.69, "share_of_its_oxygens_on_Hf": 0.38}, "La": {"effective_coordination_number": 5.59, "oxygen_bond_angstrom": 2.446, "share_of_its_oxygens_on_Si": 0.33, "share_of_its_oxygens_on_Hf": 0.61}}, "Si_O_Si_bridges": 42, "oxygens_on_one_Si": 12, "O_O_bonds": 0}, "structure_from_the_learned_potentials": {"cell_angstrom": [10.5, 10.5, 29.0], "elements": "O O Si O O O O O O Si Si O Si Si Si O O O Si O O O Si O O O Si Si O O Si O O O Si O Si O O Si O O O O O Si O Si O Si Si O O Si Si Si O O O O O Si O O O O Si Si O O O O Hf O O Hf Hf O O Hf O O O Hf O O O O O O O O O Hf O O O Hf Hf O O Hf O Hf O O Hf O Hf O Hf O O O Hf O Hf Hf O O O O O Hf Hf O Hf Hf Hf Hf O O O O O O Hf O O O O Hf O O O O O La O Ca Ca O O La O O Ca Ca O La O La", "tags": "011110111000001011111011111000010110111000100010011000110110111011010101211221211111222112112222112221111222212121111222221121121111112211222222111111111111111111", "positions_angstrom": [[4.499, 5.243, 8.007], [2.094, 2.722, 9.573], [6.457, 5.486, 11.803], [5.373, 8.55, 11.181], [2.77, 8.532, 11.962], [5.368, 9.921, 7.837], [7.527, 4.45, 12.55], [9.538, 0.19, 10.19], [7.571, 6.489, 11.082], [0.792, 3.009, 8.658], [7.914, 2.068, 6.383], [8.447, 5.785, 8.517], [2.76, 0.124, 5.643], [0.438, 2.083, 5.873], [7.728, 6.88, 9.509], [2.792, 8.955, 5.23], [6.386, 8.451, 13.579], [8.636, 8.241, 9.531], [6.405, 9.259, 12.199], [6.191, 7.046, 8.953], [0.036, 8.575, 11.432], [0.823, 3.657, 5.488], [3.822, 8.364, 10.73], [7.604, 2.176, 14.055], [7.981, 9.42, 11.801], [8.791, 2.085, 11.857], [2.278, 2.402, 11.17], [3.788, 9.513, 8.031], [1.086, 4.467, 7.939], [6.609, 2.054, 5.378], [2.963, 7.455, 6.06], [3.784, 6.811, 10.165], [4.731, 3.863, 5.753], [2.356, 3.668, 12.084], [4.996, 5.994, 9.36], [4.02, 1.155, 5.224], [0.202, 2.878, 16.317], [0.874, 9.668, 13.696], [5.922, 1.001, 9.858], [8.201, 5.135, 7.06], [9.337, 1.757, 5.63], [6.716, 5.608, 6.491], [5.72, 0.214, 12.405], [8.079, 3.522, 7.087], [2.84, 0.066, 7.262], [6.01, 0.874, 8.253], [5.619, 4.951, 10.445], [5.057, 2.26, 5.911], [9.622, 5.495, 6.289], [9.93, 1.659, 10.767], [7.5, 2.833, 12.595], [3.342, 8.028, 7.538], [1.396, 0.926, 5.183], [5.08, 5.308, 6.478], [1.19, 8.497, 12.625], [7.358, 8.324, 14.942], [7.493, 1.018, 7.574], [0.88, 1.525, 11.513], [5.695, 3.887, 16.317], [1.676, 6.366, 6.077], [3.969, 2.22, 14.992], [5.254, 1.343, 11.307], [9.984, 2.795, 9.608], [4.261, 6.503, 5.68], [3.461, 9.469, 9.62], [8.59, 7.281, 14.921], [0.707, 5.04, 6.427], [9.208, 9.189, 10.72], [0.707, 1.94, 7.455], [0.272, 1.656, 15.298], [5.08, 1.998, 7.524], [3.655, 1.487, 11.275], [9.049, 4.685, 22.278], [3.454, 5.546, 14.834], [7.836, 9.852, 15.214], [3.798, 2.098, 23.384], [7.298, 2.099, 23.386], [7.252, 2.438, 18.042], [5.546, 6.047, 23.759], [2.006, 8.807, 18.283], [9.084, 10.192, 20.18], [3.418, 10.338, 18.019], [8.992, 4.956, 20.145], [9.098, 8.911, 18.577], [0.294, 8.822, 22.002], [9.05, 3.243, 23.808], [3.797, 8.821, 21.999], [0.176, 7.614, 17.962], [3.721, 4.914, 18.017], [3.801, 6.099, 21.8], [5.507, 2.206, 19.851], [2.076, 8.735, 16.153], [7.292, 8.82, 22.001], [9.042, 9.934, 22.285], [7.295, 6.101, 21.8], [9.043, 0.799, 23.758], [2.009, 2.184, 19.859], [0.288, 6.35, 19.708], [5.545, 9.937, 22.288], [7.302, 3.571, 21.992], [2.046, 3.24, 23.802], [0.308, 0.978, 19.672], [5.509, 10.243, 20.047], [5.583, 3.668, 18.454], [3.664, 7.58, 17.928], [0.298, 6.102, 21.799], [5.55, 4.687, 22.277], [5.546, 0.802, 23.765], [0.294, 7.344, 23.388], [9.117, 7.511, 20.075], [3.796, 7.345, 23.388], [3.798, 2.482, 17.947], [9.041, 8.489, 23.813], [5.516, 4.922, 20.074], [8.987, 3.69, 18.498], [2.025, 7.44, 19.838], [7.334, 6.392, 19.684], [0.296, 2.098, 23.382], [2.045, 6.045, 23.755], [3.8, 3.569, 21.99], [2.046, 0.798, 23.755], [0.293, 0.85, 21.799], [5.562, 7.399, 19.759], [7.27, 1.058, 19.66], [7.292, 7.345, 23.389], [0.296, 4.844, 18.377], [2.035, 3.695, 18.554], [2.045, 9.932, 22.283], [3.734, 3.96, 15.895], [3.819, 6.356, 19.595], [2.14, 4.941, 20.144], [9.076, 2.192, 19.853], [0.286, 10.148, 18.136], [7.638, 7.626, 18.068], [3.803, 0.85, 21.801], [2.045, 8.488, 23.811], [3.779, 1.01, 19.637], [2.01, 10.152, 20.133], [7.293, 0.851, 21.802], [0.298, 3.57, 21.988], [5.543, 8.492, 23.817], [2.049, 4.684, 22.277], [9.046, 6.047, 23.757], [5.548, 3.245, 23.803], [0.261, 2.353, 17.924], [4.678, 10.006, 15.56], [9.364, 3.804, 16.346], [5.599, 8.903, 17.931], [6.198, 7.548, 15.852], [0.313, 7.504, 15.422], [3.045, 5.591, 12.536], [7.345, 4.977, 18.17], [6.063, 2.612, 11.867], [6.145, 1.335, 15.629], [1.315, 7.082, 13.393], [5.355, 6.019, 12.812], [7.449, 5.424, 15.888], [9.432, 0.52, 13.935], [7.558, 10.295, 18.119], [4.091, 7.779, 14.882], [1.694, 3.621, 16.355], [2.503, 0.478, 15.679]]}, "structure_after_r2SCAN": {"cell_angstrom": [10.5, 10.5, 29.0], "elements": "O O Si O O O O O O Si Si O Si Si Si O O O Si O O O Si O O O Si Si O O Si O O O Si O Si O O Si O O O O O Si O Si O Si Si O O Si Si Si O O O O O Si O O O O Si Si O O O O Hf O O Hf Hf O O Hf O O O Hf O O O O O O O O O Hf O O O Hf Hf O O Hf O Hf O O Hf O Hf O Hf O O O Hf O Hf Hf O O O O O Hf Hf O Hf Hf Hf Hf O O O O O O Hf O O O O Hf O O O O O La O Ca Ca O O La O O Ca Ca O La O La", "tags": "011110111000001011111011111000010110111000100010011000110110111011010101211221211111222112112222112221111222212121111222221121121111112211222222111111111111111111", "positions_angstrom": [[4.499, 5.243, 8.007], [2.1, 2.702, 9.555], [6.473, 5.474, 11.784], [5.407, 8.55, 11.131], [2.803, 8.517, 11.946], [5.368, 9.921, 7.837], [7.532, 4.429, 12.525], [9.573, 0.183, 10.14], [7.585, 6.484, 11.069], [0.792, 3.009, 8.658], [7.914, 2.068, 6.383], [8.447, 5.785, 8.517], [2.76, 0.124, 5.643], [0.438, 2.083, 5.873], [7.735, 6.882, 9.501], [2.792, 8.955, 5.23], [6.448, 8.386, 13.507], [8.637, 8.242, 9.496], [6.443, 9.239, 12.162], [6.203, 7.051, 8.935], [0.068, 8.544, 11.355], [0.823, 3.657, 5.488], [3.851, 8.357, 10.714], [7.616, 2.145, 14.026], [8.015, 9.43, 11.757], [8.772, 2.06, 11.812], [2.29, 2.363, 11.149], [3.788, 9.513, 8.031], [1.086, 4.467, 7.939], [6.609, 2.054, 5.378], [2.963, 7.455, 6.06], [3.804, 6.809, 10.14], [4.731, 3.863, 5.753], [2.405, 3.621, 12.065], [5.02, 5.994, 9.352], [4.02, 1.155, 5.224], [0.217, 2.83, 16.236], [0.88, 9.65, 13.618], [5.939, 0.994, 9.854], [8.201, 5.135, 7.06], [9.337, 1.757, 5.63], [6.716, 5.608, 6.491], [5.744, 0.186, 12.392], [8.079, 3.522, 7.087], [2.84, 0.066, 7.262], [6.01, 0.874, 8.253], [5.659, 4.938, 10.409], [5.057, 2.26, 5.911], [9.622, 5.495, 6.289], [9.932, 1.65, 10.745], [7.501, 2.809, 12.575], [3.342, 8.028, 7.538], [1.396, 0.926, 5.183], [5.08, 5.308, 6.478], [1.203, 8.471, 12.571], [7.399, 8.251, 14.88], [7.493, 1.018, 7.574], [0.878, 1.522, 11.488], [5.71, 3.842, 16.234], [1.676, 6.366, 6.077], [4.001, 2.15, 14.938], [5.261, 1.318, 11.305], [9.985, 2.805, 9.599], [4.261, 6.503, 5.68], [3.461, 9.464, 9.612], [8.632, 7.212, 14.864], [0.707, 5.04, 6.427], [9.237, 9.186, 10.676], [0.707, 1.94, 7.455], [0.288, 1.607, 15.222], [5.08, 1.998, 7.524], [3.659, 1.432, 11.255], [9.054, 4.61, 22.178], [3.436, 5.494, 14.77], [7.861, 9.781, 15.162], [3.802, 2.023, 23.284], [7.302, 2.024, 23.286], [7.256, 2.376, 17.951], [5.552, 5.972, 23.659], [2.018, 8.74, 18.201], [9.09, 10.124, 20.075], [3.417, 10.282, 17.929], [8.998, 4.892, 20.045], [9.104, 8.848, 18.473], [0.298, 8.746, 21.902], [9.055, 3.168, 23.708], [3.802, 8.746, 21.9], [0.195, 7.548, 17.862], [3.727, 4.845, 17.915], [3.806, 6.024, 21.7], [5.517, 2.148, 19.765], [2.095, 8.665, 16.056], [7.297, 8.744, 21.901], [9.047, 9.858, 22.186], [7.3, 6.026, 21.7], [9.048, 0.724, 23.658], [2.012, 2.117, 19.769], [0.297, 6.288, 19.613], [5.55, 9.862, 22.189], [7.307, 3.496, 21.892], [2.051, 3.165, 23.702], [0.315, 0.908, 19.577], [5.513, 10.183, 19.948], [5.593, 3.611, 18.373], [3.668, 7.509, 17.836], [0.303, 6.026, 21.699], [5.555, 4.612, 22.177], [5.551, 0.727, 23.665], [0.299, 7.269, 23.289], [9.13, 7.455, 19.976], [3.801, 7.27, 23.288], [3.813, 2.413, 17.867], [9.046, 8.414, 23.713], [5.516, 4.858, 19.979], [8.992, 3.625, 18.415], [2.03, 7.376, 19.752], [7.344, 6.333, 19.592], [0.301, 2.022, 23.282], [2.05, 5.97, 23.655], [3.805, 3.494, 21.89], [2.051, 0.723, 23.656], [0.298, 0.775, 21.699], [5.569, 7.327, 19.676], [7.278, 0.995, 19.568], [7.297, 7.27, 23.29], [0.308, 4.779, 18.29], [2.044, 3.628, 18.472], [2.05, 9.857, 22.184], [3.75, 3.903, 15.818], [3.824, 6.286, 19.503], [2.156, 4.876, 20.047], [9.086, 2.126, 19.758], [0.299, 10.092, 18.03], [7.646, 7.564, 17.98], [3.808, 0.775, 21.701], [2.05, 8.413, 23.711], [3.785, 0.952, 19.548], [2.014, 10.081, 20.031], [7.298, 0.776, 21.702], [0.303, 3.495, 21.888], [5.548, 8.417, 23.718], [2.054, 4.609, 22.177], [9.051, 5.972, 23.657], [5.553, 3.17, 23.703], [0.27, 2.293, 17.832], [4.716, 9.939, 15.507], [9.383, 3.76, 16.258], [5.606, 8.845, 17.874], [6.235, 7.478, 15.777], [0.355, 7.38, 15.37], [3.047, 5.563, 12.498], [7.353, 4.915, 18.08], [6.05, 2.598, 11.865], [6.175, 1.277, 15.62], [1.314, 7.044, 13.31], [5.35, 6.003, 12.767], [7.48, 5.343, 15.807], [9.438, 0.47, 13.909], [7.558, 10.246, 18.019], [4.104, 7.721, 14.855], [1.708, 3.561, 16.27], [2.521, 0.431, 15.608]]}, "run_times": ["melt and quench of 2 cells with the learned potential PET-MAD, 64 runs (162 atoms): 2,109 to 5,651 s each on 4 vCPUs (AMD EPYC, Intel Xeon).", "r²SCAN relaxation, 128 runs (162 atoms): 99 to 1,797 s each on 16 vCPUs (AMD EPYC, Intel Xeon).", "HSE06 single point, 4 runs (162 atoms): 420 to 709 s each on 16 vCPUs (AMD EPYC)."]}